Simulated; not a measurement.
{"material": "amorphous In₀.₆Sc₀.₄O₁.₅ on GaN", "family": "amorphous insulators on GaN and silicon carbide", "design": {"channel": "GaN", "host": "In", "guest": "Sc", "share": 0.4, "nitrogen": 0}, "what": "one periodic stack of amorphous In₀.₆Sc₀.₄O₁.₅ and GaN(0001), with two interfaces", "formula": "Ga120In29Sc19H18N120O81", "method": "Quenched from the melt with the learned potential PET-MAD, and partly relaxed in r²SCAN with the channel's inner planes held. The barriers use this stack's line-up, HSE06 edges for the channel, and dielectric-dependent PBE0 edges for the vibrating glass. The channel is two mirrored halves, whose backs are capped with hydrogen and face each other across a gap.", "check_against_measurements": {"summary": "Barriers for holes were compared with 18 photoemission values from three groups, mostly of simple oxides on GaN. A change of insulator within one group's values was 0.63 eV off, against 1.03 eV for predicting no change, but among the metal oxides alone it was hardly better than predicting no change. Barriers for electrons failed the same check (1.6 eV off, no better than no change), and oxynitrides, the interface's own dipole and the other properties are unchecked.", "properties": {"barrier for holes": {"bar": "missed, with an error in a change of 0.63 eV, where 0.5 was allowed and predicting no change gives 1.03", "least_change_taken_as_resolved": "0.65 eV"}}, "failed": {"barrier for electrons": "an error in a change of 1.63 eV, against a bar of 0.50 and 1.60 for predicting no change"}}, "known_limit": "Against 12 measured cases on GaN and SiC, ten of this method's conduction edges were within about 0.8 eV, as often high as low. MgO's was about 3 eV too low, and that of an oxide of Al and Ti 1.5 eV too high. So a change in the barrier for electrons between insulators was no better than predicting none.", "caveats": ["By our own rule, a cell is partly crystallised if its cations' strongest Bragg peak is over half a perfect crystal's. Glassy ones have 0.15 to 0.4 of it, and some lie between.", "The hybrid's gaps of these glasses can miss those of real films by about 2 eV either way. Silica's is 9.9 eV against a measured 8.9 (Afanas'ev and Stesmans, 2000), and MgO's barriers on GaN are 2.3 eV for holes and 0.1 for electrons, against a measured 1.2 and 2.8 (Supardan and colleagues, 2019)."], "quench_ps": 13.8, "partly_crystallised": false, "strongest_bragg_peak_of_the_cations": 0.198, "barriers_ev": {"electrons": -0.857, "holes": 1.327}, "r2scan_gap_at_one_k_point_ev": 1.038, "largest_force_left_ev_angstrom": 0.055, "structure_from_learned_potential": {"lattice_angstrom": [[9.567, 5.524, 0.0], [-9.567, 5.524, 0.0], [0.0, 0.0, 47.078]], "sites_fractional": [["Ga", 0.9936, 0.4986, 0.5985], ["Ga", 0.1626, 0.8308, 0.5963], ["Ga", 0.9964, 0.9997, 0.5974], ["Ga", 0.1638, 0.3394, 0.5948], ["Ga", 0.3357, 0.6686, 0.5984], ["Ga", 0.3307, 0.1649, 0.5879], ["Ga", 0.4968, 0.4998, 0.595], ["Ga", 0.667, 0.835, 0.5948], ["Ga", 0.5002, 0.0039, 0.5967], ["Ga", 0.6664, 0.3339, 0.5967], ["Ga", 0.8341, 0.6708, 0.5951], ["Ga", 0.8332, 0.1668, 0.5959], ["N", 0.165, 0.6636, 0.5841], ["N", 0.3304, 0.9977, 0.5815], ["N", 0.1645, 0.1692, 0.5828], ["N", 0.3319, 0.5035, 0.5818], ["N", 0.4984, 0.8363, 0.5827], ["N", 0.4989, 0.3328, 0.5818], ["N", 0.6644, 0.6655, 0.5818], ["N", 0.8337, 0.0016, 0.5818], ["N", 0.6664, 0.1681, 0.5827], ["N", 0.8307, 0.5003, 0.5824], ["N", 0.0019, 0.838, 0.5816], ["N", 0.9962, 0.3352, 0.5819], ["Ga", 0.1663, 0.6651, 0.542], ["Ga", 0.333, 0.9973, 0.54], ["Ga", 0.1639, 0.1666, 0.5403], ["Ga", 0.3332, 0.5014, 0.5409], ["Ga", 0.4993, 0.8332, 0.5413], ["Ga", 0.5023, 0.3353, 0.54], ["Ga", 0.667, 0.6669, 0.5407], ["Ga", 0.8335, 0.0004, 0.5409], ["Ga", 0.6668, 0.1668, 0.5413], ["Ga", 0.8338, 0.5002, 0.5413], ["Ga", 0.0005, 0.8341, 0.5409], ["Ga", 0.9987, 0.334, 0.541], ["N", 0.0, 0.5, 0.5272], ["N", 0.1667, 0.8333, 0.5272], ["N", 0.0, 0.0, 0.5272], ["N", 0.1667, 0.3333, 0.5272], ["N", 0.3333, 0.6667, 0.5272], ["N", 0.3333, 0.1667, 0.5272], ["N", 0.5, 0.5, 0.5272], ["N", 0.6667, 0.8333, 0.5272], ["N", 0.5, 0.0, 0.5272], ["N", 0.6667, 0.3333, 0.5272], ["N", 0.8333, 0.6667, 0.5272], ["N", 0.8333, 0.1667, 0.5272], ["Ga", 0.0, 0.5, 0.4856], ["Ga", 0.1667, 0.8333, 0.4856], ["Ga", 0.0, 0.0, 0.4856], ["Ga", 0.1667, 0.3333, 0.4856], ["Ga", 0.3333, 0.6667, 0.4856], ["Ga", 0.3333, 0.1667, 0.4856], ["Ga", 0.5, 0.5, 0.4856], ["Ga", 0.6667, 0.8333, 0.4856], ["Ga", 0.5, 0.0, 0.4856], ["Ga", 0.6667, 0.3333, 0.4856], ["Ga", 0.8333, 0.6667, 0.4856], ["Ga", 0.8333, 0.1667, 0.4856], ["N", 0.1667, 0.6667, 0.472], ["N", 0.3333, 1.0, 0.472], ["N", 0.1667, 0.1667, 0.472], ["N", 0.3333, 0.5, 0.472], ["N", 0.5, 0.8333, 0.472], ["N", 0.5, 0.3333, 0.472], ["N", 0.6667, 0.6667, 0.472], ["N", 0.8333, 1.0, 0.472], ["N", 0.6667, 0.1667, 0.472], ["N", 0.8333, 0.5, 0.472], ["N", 0.0, 0.8333, 0.472], ["N", 1.0, 0.3333, 0.472], ["Ga", 0.1667, 0.6667, 0.4305], ["Ga", 0.3333, 1.0, 0.4305], ["Ga", 0.1667, 0.1667, 0.4305], ["Ga", 0.3333, 0.5, 0.4305], ["Ga", 0.5, 0.8333, 0.4305], ["Ga", 0.5, 0.3333, 0.4305], ["Ga", 0.6667, 0.6667, 0.4305], ["Ga", 0.8333, 1.0, 0.4305], ["Ga", 0.6667, 0.1667, 0.4305], ["Ga", 0.8333, 0.5, 0.4305], ["Ga", 0.0, 0.8333, 0.4305], ["Ga", 1.0, 0.3333, 0.4305], ["N", 0.0, 0.5, 0.4169], ["N", 0.1667, 0.8333, 0.4169], ["N", 0.0, 0.0, 0.4169], ["N", 0.1667, 0.3333, 0.4169], ["N", 0.3333, 0.6667, 0.4169], ["N", 0.3333, 0.1667, 0.4169], ["N", 0.5, 0.5, 0.4169], ["N", 0.6667, 0.8333, 0.4169], ["N", 0.5, 0.0, 0.4169], ["N", 0.6667, 0.3333, 0.4169], ["N", 0.8333, 0.6667, 0.4169], ["N", 0.8333, 0.1667, 0.4169], ["Ga", 0.0, 0.5, 0.3753], ["Ga", 0.1667, 0.8333, 0.3753], ["Ga", 0.0, 0.0, 0.3753], ["Ga", 0.1667, 0.3333, 0.3753], ["Ga", 0.3333, 0.6667, 0.3753], ["Ga", 0.3333, 0.1667, 0.3753], ["Ga", 0.5, 0.5, 0.3753], ["Ga", 0.6667, 0.8333, 0.3753], ["Ga", 0.5, 0.0, 0.3753], ["Ga", 0.6667, 0.3333, 0.3753], ["Ga", 0.8333, 0.6667, 0.3753], ["Ga", 0.8333, 0.1667, 0.3753], ["N", 0.1667, 0.6667, 0.3617], ["N", 0.3333, 1.0, 0.3617], ["N", 0.1667, 0.1667, 0.3617], ["N", 0.3333, 0.5, 0.3617], ["N", 0.5, 0.8333, 0.3617], ["N", 0.5, 0.3333, 0.3617], ["N", 0.6667, 0.6667, 0.3617], ["N", 0.8333, 1.0, 0.3617], ["N", 0.6667, 0.1667, 0.3617], ["N", 0.8333, 0.5, 0.3617], ["N", 0.0, 0.8333, 0.3617], ["N", 1.0, 0.3333, 0.3617], ["H", 0.3333, 1.0, 0.34], ["H", 0.1667, 0.1667, 0.34], ["H", 0.3333, 0.5, 0.34], ["H", 0.5, 0.8333, 0.34], ["H", 0.6667, 0.6667, 0.34], ["H", 0.6667, 0.1667, 0.34], ["H", 0.8333, 0.5, 0.34], ["H", 0.0, 0.8333, 0.34], ["H", 1.0, 0.3333, 0.34], ["Ga", 0.0051, 0.4998, 0.0004], ["Ga", 0.1703, 0.8339, 0.0011], ["Ga", 0.0052, 0.9999, 0.9994], ["Ga", 0.1729, 0.3338, 0.9978], ["Ga", 0.3398, 0.6671, 0.0002], ["Ga", 0.3392, 0.168, 0.9991], ["Ga", 0.5031, 0.4979, 0.9991], ["Ga", 0.6717, 0.8321, 0.0002], ["Ga", 0.5046, 0.0005, 0.9993], ["Ga", 0.6739, 0.3332, 0.9988], ["Ga", 0.8367, 0.6635, 0.9991], ["Ga", 0.8374, 0.166, 0.9995], ["N", 0.1719, 0.6669, 0.0137], ["N", 0.3383, 0.0015, 0.0135], ["N", 0.172, 0.1668, 0.013], ["N", 0.3359, 0.4984, 0.0134], ["N", 0.5059, 0.8347, 0.0135], ["N", 0.5061, 0.333, 0.0129], ["N", 0.6689, 0.6646, 0.0134], ["N", 0.8379, 0.9997, 0.0132], ["N", 0.6721, 0.1666, 0.0137], ["N", 0.8378, 0.4988, 0.0136], ["N", 0.0027, 0.833, 0.0138], ["N", 0.0052, 0.3317, 0.0129], ["Ga", 0.1674, 0.6666, 0.0551], ["Ga", 0.3344, 0.0007, 0.0548], ["Ga", 0.1675, 0.1669, 0.0544], ["Ga", 0.3334, 0.4993, 0.0546], ["Ga", 0.5009, 0.8339, 0.0549], ["Ga", 0.501, 0.3334, 0.0545], ["Ga", 0.6668, 0.6661, 0.0547], ["Ga", 0.8341, 0.0002, 0.0548], ["Ga", 0.6675, 0.1669, 0.0547], ["Ga", 0.8336, 0.4997, 0.0548], ["Ga", 0.9999, 0.8333, 0.0549], ["Ga", 0.001, 0.3329, 0.0545], ["N", 0.0, 0.5, 0.0688], ["N", 0.1667, 0.8333, 0.0688], ["N", 0.0, 0.0, 0.0688], ["N", 0.1667, 0.3333, 0.0688], ["N", 0.3333, 0.6667, 0.0688], ["N", 0.3333, 0.1667, 0.0688], ["N", 0.5, 0.5, 0.0688], ["N", 0.6667, 0.8333, 0.0688], ["N", 0.5, 0.0, 0.0688], ["N", 0.6667, 0.3333, 0.0688], ["N", 0.8333, 0.6667, 0.0688], ["N", 0.8333, 0.1667, 0.0688], ["Ga", 0.0, 0.5, 0.1103], ["Ga", 0.1667, 0.8333, 0.1103], ["Ga", 0.0, 0.0, 0.1103], ["Ga", 0.1667, 0.3333, 0.1103], ["Ga", 0.3333, 0.6667, 0.1103], ["Ga", 0.3333, 0.1667, 0.1103], ["Ga", 0.5, 0.5, 0.1103], ["Ga", 0.6667, 0.8333, 0.1103], ["Ga", 0.5, 0.0, 0.1103], ["Ga", 0.6667, 0.3333, 0.1103], ["Ga", 0.8333, 0.6667, 0.1103], ["Ga", 0.8333, 0.1667, 0.1103], ["N", 0.1667, 0.6667, 0.1239], ["N", 0.3333, 1.0, 0.1239], ["N", 0.1667, 0.1667, 0.1239], ["N", 0.3333, 0.5, 0.1239], ["N", 0.5, 0.8333, 0.1239], ["N", 0.5, 0.3333, 0.1239], ["N", 0.6667, 0.6667, 0.1239], ["N", 0.8333, 1.0, 0.1239], ["N", 0.6667, 0.1667, 0.1239], ["N", 0.8333, 0.5, 0.1239], ["N", 0.0, 0.8333, 0.1239], ["N", 1.0, 0.3333, 0.1239], ["Ga", 0.1667, 0.6667, 0.1655], ["Ga", 0.3333, 1.0, 0.1655], ["Ga", 0.1667, 0.1667, 0.1655], ["Ga", 0.3333, 0.5, 0.1655], ["Ga", 0.5, 0.8333, 0.1655], ["Ga", 0.5, 0.3333, 0.1655], ["Ga", 0.6667, 0.6667, 0.1655], ["Ga", 0.8333, 1.0, 0.1655], ["Ga", 0.6667, 0.1667, 0.1655], ["Ga", 0.8333, 0.5, 0.1655], ["Ga", 0.0, 0.8333, 0.1655], ["Ga", 1.0, 0.3333, 0.1655], ["N", 0.0, 0.5, 0.1791], ["N", 0.1667, 0.8333, 0.1791], ["N", 0.0, 0.0, 0.1791], ["N", 0.1667, 0.3333, 0.1791], ["N", 0.3333, 0.6667, 0.1791], ["N", 0.3333, 0.1667, 0.1791], ["N", 0.5, 0.5, 0.1791], ["N", 0.6667, 0.8333, 0.1791], ["N", 0.5, 0.0, 0.1791], ["N", 0.6667, 0.3333, 0.1791], ["N", 0.8333, 0.6667, 0.1791], ["N", 0.8333, 0.1667, 0.1791], ["Ga", 0.0, 0.5, 0.2207], ["Ga", 0.1667, 0.8333, 0.2207], ["Ga", 0.0, 0.0, 0.2207], ["Ga", 0.1667, 0.3333, 0.2207], ["Ga", 0.3333, 0.6667, 0.2207], ["Ga", 0.3333, 0.1667, 0.2207], ["Ga", 0.5, 0.5, 0.2207], ["Ga", 0.6667, 0.8333, 0.2207], ["Ga", 0.5, 0.0, 0.2207], ["Ga", 0.6667, 0.3333, 0.2207], ["Ga", 0.8333, 0.6667, 0.2207], ["Ga", 0.8333, 0.1667, 0.2207], ["N", 0.1667, 0.6667, 0.2343], ["N", 0.3333, 1.0, 0.2343], ["N", 0.1667, 0.1667, 0.2343], ["N", 0.3333, 0.5, 0.2343], ["N", 0.5, 0.8333, 0.2343], ["N", 0.5, 0.3333, 0.2343], ["N", 0.6667, 0.6667, 0.2343], ["N", 0.8333, 1.0, 0.2343], ["N", 0.6667, 0.1667, 0.2343], ["N", 0.8333, 0.5, 0.2343], ["N", 0.0, 0.8333, 0.2343], ["N", 1.0, 0.3333, 0.2343], ["H", 0.3333, 1.0, 0.2559], ["H", 0.1667, 0.1667, 0.2559], ["H", 0.3333, 0.5, 0.2559], ["H", 0.5, 0.8333, 0.2559], ["H", 0.6667, 0.6667, 0.2559], ["H", 0.6667, 0.1667, 0.2559], ["H", 0.8333, 0.5, 0.2559], ["H", 0.0, 0.8333, 0.2559], ["H", 1.0, 0.3333, 0.2559], ["O", 0.7895, 0.9618, 0.8049], ["O", 0.9339, 0.2711, 0.7591], ["Sc", 0.6963, 0.8278, 0.8811], ["O", 0.6779, 0.5082, 0.8571], ["O", 0.7799, 0.1255, 0.6923], ["In", 0.1295, 0.2791, 0.7683], ["Sc", 0.019, 0.1755, 0.9357], ["O", 0.1669, 0.8331, 0.6352], ["O", 0.6736, 0.9901, 0.8606], ["In", 0.3052, 0.3491, 0.6589], ["O", 0.4731, 0.4918, 0.6333], ["O", 0.0056, 0.0008, 0.9597], ["O", 0.1761, 0.6813, 0.7938], ["In", 0.7716, 0.0804, 0.773], ["O", 0.8551, 0.4829, 0.9041], ["O", 0.2307, 0.4973, 0.7496], ["In", 0.6645, 0.9916, 0.9372], ["O", 0.1769, 0.8349, 0.9621], ["O", 0.527, 0.8213, 0.906], ["O", 0.6686, 0.1442, 0.908], ["O", 0.6575, 0.5758, 0.7393], ["O", 0.3821, 0.8417, 0.8481], ["Sc", 0.3488, 0.6429, 0.8813], ["In", 0.5068, 0.6604, 0.9377], ["Sc", 0.5659, 0.8841, 0.8265], ["In", 0.1359, 0.9702, 0.7701], ["O", 0.4854, 0.4887, 0.9604], ["In", 0.8552, 0.3507, 0.9366], ["O", 0.3753, 0.5119, 0.9065], ["O", 0.1275, 0.2767, 0.6875], ["O", 0.5563, 0.2847, 0.7917], ["O", 0.6822, 0.3221, 0.9598], ["O", 0.3318, 0.0915, 0.7448], ["In", 0.4896, 0.0078, 0.8799], ["O", 0.8504, 0.3085, 0.852], ["O", 0.0179, 0.5004, 0.9614], ["O", 0.5139, 0.7428, 0.7936], ["O", 0.6181, 0.8253, 0.6889], ["O", 0.6809, 0.8328, 0.9599], ["In", 0.8023, 0.5147, 0.659], ["O", 0.8309, 0.4651, 0.8065], ["O", 0.3511, 0.6782, 0.9611], ["O", 0.004, 0.4407, 0.6971], ["O", 0.9761, 0.3012, 0.9078], ["O", 0.1123, 0.3835, 0.8029], ["In", 0.0107, 0.5013, 0.8759], ["O", 0.4088, 0.2612, 0.6806], ["In", 0.1799, 0.6729, 0.9419], ["In", 0.8554, 0.6572, 0.832], ["In", 0.4789, 0.0843, 0.7718], ["O", 0.1849, 0.9716, 0.6853], ["O", 0.0185, 0.8531, 0.9115], ["In", 0.218, 0.5081, 0.7058], ["O", 0.843, 0.165, 0.635], ["O", 0.2972, 0.9815, 0.7995], ["Sc", 0.1597, 0.3284, 0.8391], ["O", 0.6652, 0.6031, 0.678], ["In", 0.717, 0.7751, 0.7803], ["O", 0.8457, 0.9972, 0.9071], ["In", 0.1923, 0.9934, 0.9359], ["In", 0.1128, 0.0928, 0.7034], ["In", 0.5452, 0.1807, 0.6661], ["In", 0.8057, 0.9921, 0.6603], ["Sc", 0.9706, 0.9868, 0.8231], ["O", 0.1706, 0.1603, 0.9114], ["O", 0.6553, 0.1316, 0.7435], ["In", 0.5493, 0.4341, 0.7047], ["O", 0.5047, 0.1612, 0.8491], ["Sc", 0.0222, 0.6363, 0.7171], ["O", 0.3543, 0.3508, 0.8356], ["In", 0.3402, 0.6958, 0.7701], ["Sc", 0.6057, 0.9625, 0.7149], ["Sc", 0.2056, 0.8132, 0.8292], ["Sc", 0.6822, 0.2667, 0.8276], ["In", 0.2895, 0.9232, 0.7183], ["O", 0.1518, 0.977, 0.8453], ["O", 0.9127, 0.9273, 0.6888], ["O", 0.6934, 0.6866, 0.9097], ["O", 0.6525, 0.3388, 0.6355], ["Sc", 0.857, 0.8146, 0.9381], ["O", 0.4783, 0.0191, 0.6348], ["O", 0.1515, 0.3489, 0.6335], ["O", 0.7267, 0.8916, 0.7443], ["O", 0.5193, 0.0178, 0.9606], ["Sc", 0.5334, 0.5302, 0.8369], ["O", 0.19, 0.6553, 0.8998], ["In", 0.0053, 0.4789, 0.7863], ["O", 0.1878, 0.4949, 0.8581], ["O", 0.8637, 0.6869, 0.6329], ["Sc", 0.6856, 0.5001, 0.9009], ["O", 0.0749, 0.0994, 0.7453], ["O", 0.8461, 0.1643, 0.9593], ["O", 0.6921, 0.3526, 0.6942], ["O", 0.4274, 0.8766, 0.7455], ["O", 0.3493, 0.1717, 0.9591], ["O", 0.5344, 0.6973, 0.8529], ["O", 0.5135, 0.3351, 0.9129], ["O", 0.8846, 0.4882, 0.7478], ["Sc", 0.3477, 0.3432, 0.9314], ["Sc", 0.8445, 0.1626, 0.8785], ["In", 0.8249, 0.2978, 0.7211], ["O", 0.9616, 0.469, 0.6373], ["In", 0.0451, 0.9968, 0.8815], ["O", 0.8562, 0.8363, 0.8537], ["O", 0.3952, 0.5189, 0.6894], ["O", 0.6707, 0.8306, 0.6333], ["O", 0.8357, 0.6654, 0.961], ["O", 0.9417, 0.8275, 0.7944], ["In", 0.7527, 0.7603, 0.7106], ["In", 0.3324, 0.1534, 0.8275], ["In", 0.329, 0.834, 0.6581], ["O", 0.9927, 0.9969, 0.636], ["O", 0.1772, 0.3159, 0.9587], ["O", 0.6716, 0.5969, 0.8027], ["O", 0.3642, 0.0205, 0.9102], ["O", 0.0967, 0.8077, 0.7407], ["O", 0.931, 0.6777, 0.6877], ["O", 0.1467, 0.1411, 0.8004], ["In", 0.707, 0.4693, 0.7721], ["O", 0.005, 0.139, 0.8548], ["O", 0.6229, 0.0765, 0.8032], ["Sc", 0.9868, 0.3246, 0.6585], ["O", 0.4642, 0.9906, 0.6901], ["Sc", 0.5331, 0.6685, 0.6579], ["Sc", 0.0155, 0.8483, 0.6584], ["Sc", 0.5157, 0.1756, 0.9357], ["O", 0.0312, 0.6622, 0.8468], ["O", 0.2269, 0.7101, 0.6975], ["O", 0.3654, 0.6873, 0.6378]]}, "structure_after_r2scan": {"lattice_angstrom": [[9.567, 5.524, 0.0], [-9.567, 5.524, 0.0], [0.0, 0.0, 47.078]], "sites_fractional": [["Ga", 0.9926, 0.4975, 0.5985], ["Ga", 0.1618, 0.83, 0.5966], ["Ga", 0.9955, 0.9985, 0.5978], ["Ga", 0.1628, 0.3383, 0.5949], ["Ga", 0.3341, 0.6672, 0.5983], ["Ga", 0.3304, 0.1642, 0.5881], ["Ga", 0.4953, 0.4981, 0.5952], ["Ga", 0.6654, 0.8332, 0.5953], ["Ga", 0.4993, 0.0024, 0.5969], ["Ga", 0.6652, 0.3326, 0.5967], ["Ga", 0.8328, 0.6692, 0.5952], ["Ga", 0.832, 0.1655, 0.5962], ["N", 0.164, 0.6629, 0.5842], ["N", 0.3297, 0.9967, 0.5819], ["N", 0.1635, 0.168, 0.5831], ["N", 0.3309, 0.5023, 0.5819], ["N", 0.4975, 0.835, 0.5829], ["N", 0.4984, 0.3322, 0.5819], ["N", 0.6631, 0.6645, 0.5821], ["N", 0.8325, 0.0001, 0.5822], ["N", 0.6654, 0.1669, 0.5829], ["N", 0.8298, 0.4993, 0.5825], ["N", 0.0009, 0.8368, 0.582], ["N", 0.9951, 0.334, 0.5822], ["Ga", 0.1662, 0.6651, 0.542], ["Ga", 0.3329, 0.9972, 0.5401], ["Ga", 0.1638, 0.1665, 0.5404], ["Ga", 0.3331, 0.5013, 0.5409], ["Ga", 0.4993, 0.8331, 0.5414], ["Ga", 0.5022, 0.3353, 0.54], ["Ga", 0.6668, 0.6668, 0.5409], ["Ga", 0.8332, 0.0001, 0.541], ["Ga", 0.6668, 0.1666, 0.5413], ["Ga", 0.8337, 0.5001, 0.5413], ["Ga", 0.0004, 0.8341, 0.541], ["Ga", 0.9986, 0.3339, 0.5411], ["N", 0.0, 0.5, 0.5272], ["N", 0.1667, 0.8333, 0.5272], ["N", 0.0, 0.0, 0.5272], ["N", 0.1667, 0.3333, 0.5272], ["N", 0.3333, 0.6667, 0.5272], ["N", 0.3333, 0.1667, 0.5272], ["N", 0.5, 0.5, 0.5272], ["N", 0.6667, 0.8333, 0.5272], ["N", 0.5, 0.0, 0.5272], ["N", 0.6667, 0.3333, 0.5272], ["N", 0.8333, 0.6667, 0.5272], ["N", 0.8333, 0.1667, 0.5272], ["Ga", 0.0, 0.5, 0.4856], ["Ga", 0.1667, 0.8333, 0.4856], ["Ga", 0.0, 0.0, 0.4856], ["Ga", 0.1667, 0.3333, 0.4856], ["Ga", 0.3333, 0.6667, 0.4856], ["Ga", 0.3333, 0.1667, 0.4856], ["Ga", 0.5, 0.5, 0.4856], ["Ga", 0.6667, 0.8333, 0.4856], ["Ga", 0.5, 0.0, 0.4856], ["Ga", 0.6667, 0.3333, 0.4856], ["Ga", 0.8333, 0.6667, 0.4856], ["Ga", 0.8333, 0.1667, 0.4856], ["N", 0.1667, 0.6667, 0.472], ["N", 0.3333, 1.0, 0.472], ["N", 0.1667, 0.1667, 0.472], ["N", 0.3333, 0.5, 0.472], ["N", 0.5, 0.8333, 0.472], ["N", 0.5, 0.3333, 0.472], ["N", 0.6667, 0.6667, 0.472], ["N", 0.8333, 1.0, 0.472], ["N", 0.6667, 0.1667, 0.472], ["N", 0.8333, 0.5, 0.472], ["N", 0.0, 0.8333, 0.472], ["N", 1.0, 0.3333, 0.472], ["Ga", 0.1667, 0.6667, 0.4305], ["Ga", 0.3333, 1.0, 0.4305], ["Ga", 0.1667, 0.1667, 0.4305], ["Ga", 0.3333, 0.5, 0.4305], ["Ga", 0.5, 0.8333, 0.4305], ["Ga", 0.5, 0.3333, 0.4305], ["Ga", 0.6667, 0.6667, 0.4305], ["Ga", 0.8333, 1.0, 0.4305], ["Ga", 0.6667, 0.1667, 0.4305], ["Ga", 0.8333, 0.5, 0.4305], ["Ga", 0.0, 0.8333, 0.4305], ["Ga", 1.0, 0.3333, 0.4305], ["N", 0.0, 0.5, 0.4169], ["N", 0.1667, 0.8333, 0.4169], ["N", 0.0, 0.0, 0.4169], ["N", 0.1667, 0.3333, 0.4169], ["N", 0.3333, 0.6667, 0.4169], ["N", 0.3333, 0.1667, 0.4169], ["N", 0.5, 0.5, 0.4169], ["N", 0.6667, 0.8333, 0.4169], ["N", 0.5, 0.0, 0.4169], ["N", 0.6667, 0.3333, 0.4169], ["N", 0.8333, 0.6667, 0.4169], ["N", 0.8333, 0.1667, 0.4169], ["Ga", 0.0, 0.5, 0.3753], ["Ga", 0.1667, 0.8333, 0.3753], ["Ga", 0.0, 0.0, 0.3753], ["Ga", 0.1667, 0.3333, 0.3753], ["Ga", 0.3333, 0.6667, 0.3753], ["Ga", 0.3333, 0.1667, 0.3753], ["Ga", 0.5, 0.5, 0.3753], ["Ga", 0.6667, 0.8333, 0.3753], ["Ga", 0.5, 0.0, 0.3753], ["Ga", 0.6667, 0.3333, 0.3753], ["Ga", 0.8333, 0.6667, 0.3753], ["Ga", 0.8333, 0.1667, 0.3753], ["N", 0.1667, 0.6667, 0.3617], ["N", 0.3333, 1.0, 0.3617], ["N", 0.1667, 0.1667, 0.3617], ["N", 0.3333, 0.5, 0.3617], ["N", 0.5, 0.8333, 0.3617], ["N", 0.5, 0.3333, 0.3617], ["N", 0.6667, 0.6667, 0.3617], ["N", 0.8333, 1.0, 0.3617], ["N", 0.6667, 0.1667, 0.3617], ["N", 0.8333, 0.5, 0.3617], ["N", 0.0, 0.8333, 0.3617], ["N", 1.0, 0.3333, 0.3617], ["H", 0.3333, 1.0, 0.34], ["H", 0.1667, 0.1667, 0.34], ["H", 0.3333, 0.5, 0.34], ["H", 0.5, 0.8333, 0.34], ["H", 0.6667, 0.6667, 0.34], ["H", 0.6667, 0.1667, 0.34], ["H", 0.8333, 0.5, 0.34], ["H", 0.0, 0.8333, 0.34], ["H", 1.0, 0.3333, 0.34], ["Ga", 0.0026, 0.5003, 0.0008], ["Ga", 0.1682, 0.8348, 0.0016], ["Ga", 0.0024, 0.0007, 0.9999], ["Ga", 0.1705, 0.3342, 0.9984], ["Ga", 0.3369, 0.6676, 0.0007], ["Ga", 0.3366, 0.1684, 0.9997], ["Ga", 0.5006, 0.4986, 0.9995], ["Ga", 0.6692, 0.8327, 0.0007], ["Ga", 0.5024, 0.0015, 0.9999], ["Ga", 0.671, 0.3338, 0.9994], ["Ga", 0.8346, 0.6648, 0.9996], ["Ga", 0.835, 0.1667, 0.0], ["N", 0.1695, 0.6676, 0.0138], ["N", 0.3364, 0.0024, 0.0137], ["N", 0.1696, 0.1674, 0.0132], ["N", 0.3338, 0.4993, 0.0136], ["N", 0.5035, 0.8352, 0.0136], ["N", 0.5037, 0.3337, 0.0131], ["N", 0.6667, 0.6653, 0.0135], ["N", 0.8354, 0.0004, 0.0134], ["N", 0.6702, 0.1675, 0.0139], ["N", 0.8356, 0.4996, 0.0137], ["N", 0.0007, 0.8341, 0.0139], ["N", 0.0031, 0.3324, 0.0131], ["Ga", 0.1671, 0.6667, 0.0552], ["Ga", 0.3342, 0.0009, 0.055], ["Ga", 0.1672, 0.167, 0.0547], ["Ga", 0.3331, 0.4994, 0.0548], ["Ga", 0.5006, 0.8339, 0.055], ["Ga", 0.5007, 0.3335, 0.0547], ["Ga", 0.6665, 0.6662, 0.0549], ["Ga", 0.8337, 0.0002, 0.055], ["Ga", 0.6673, 0.167, 0.055], ["Ga", 0.8333, 0.4999, 0.055], ["Ga", 0.9996, 0.8334, 0.0551], ["Ga", 0.0007, 0.333, 0.0547], ["N", 0.0, 0.5, 0.0688], ["N", 0.1667, 0.8333, 0.0688], ["N", 0.0, 0.0, 0.0688], ["N", 0.1667, 0.3333, 0.0688], ["N", 0.3333, 0.6667, 0.0688], ["N", 0.3333, 0.1667, 0.0688], ["N", 0.5, 0.5, 0.0688], ["N", 0.6667, 0.8333, 0.0688], ["N", 0.5, 0.0, 0.0688], ["N", 0.6667, 0.3333, 0.0688], ["N", 0.8333, 0.6667, 0.0688], ["N", 0.8333, 0.1667, 0.0688], ["Ga", 0.0, 0.5, 0.1103], ["Ga", 0.1667, 0.8333, 0.1103], ["Ga", 0.0, 0.0, 0.1103], ["Ga", 0.1667, 0.3333, 0.1103], ["Ga", 0.3333, 0.6667, 0.1103], ["Ga", 0.3333, 0.1667, 0.1103], ["Ga", 0.5, 0.5, 0.1103], ["Ga", 0.6667, 0.8333, 0.1103], ["Ga", 0.5, 0.0, 0.1103], ["Ga", 0.6667, 0.3333, 0.1103], ["Ga", 0.8333, 0.6667, 0.1103], ["Ga", 0.8333, 0.1667, 0.1103], ["N", 0.1667, 0.6667, 0.1239], ["N", 0.3333, 1.0, 0.1239], ["N", 0.1667, 0.1667, 0.1239], ["N", 0.3333, 0.5, 0.1239], ["N", 0.5, 0.8333, 0.1239], ["N", 0.5, 0.3333, 0.1239], ["N", 0.6667, 0.6667, 0.1239], ["N", 0.8333, 1.0, 0.1239], ["N", 0.6667, 0.1667, 0.1239], ["N", 0.8333, 0.5, 0.1239], ["N", 0.0, 0.8333, 0.1239], ["N", 1.0, 0.3333, 0.1239], ["Ga", 0.1667, 0.6667, 0.1655], ["Ga", 0.3333, 1.0, 0.1655], ["Ga", 0.1667, 0.1667, 0.1655], ["Ga", 0.3333, 0.5, 0.1655], ["Ga", 0.5, 0.8333, 0.1655], ["Ga", 0.5, 0.3333, 0.1655], ["Ga", 0.6667, 0.6667, 0.1655], ["Ga", 0.8333, 1.0, 0.1655], ["Ga", 0.6667, 0.1667, 0.1655], ["Ga", 0.8333, 0.5, 0.1655], ["Ga", 0.0, 0.8333, 0.1655], ["Ga", 1.0, 0.3333, 0.1655], ["N", 0.0, 0.5, 0.1791], ["N", 0.1667, 0.8333, 0.1791], ["N", 0.0, 0.0, 0.1791], ["N", 0.1667, 0.3333, 0.1791], ["N", 0.3333, 0.6667, 0.1791], ["N", 0.3333, 0.1667, 0.1791], ["N", 0.5, 0.5, 0.1791], ["N", 0.6667, 0.8333, 0.1791], ["N", 0.5, 0.0, 0.1791], ["N", 0.6667, 0.3333, 0.1791], ["N", 0.8333, 0.6667, 0.1791], ["N", 0.8333, 0.1667, 0.1791], ["Ga", 0.0, 0.5, 0.2207], ["Ga", 0.1667, 0.8333, 0.2207], ["Ga", 0.0, 0.0, 0.2207], ["Ga", 0.1667, 0.3333, 0.2207], ["Ga", 0.3333, 0.6667, 0.2207], ["Ga", 0.3333, 0.1667, 0.2207], ["Ga", 0.5, 0.5, 0.2207], ["Ga", 0.6667, 0.8333, 0.2207], ["Ga", 0.5, 0.0, 0.2207], ["Ga", 0.6667, 0.3333, 0.2207], ["Ga", 0.8333, 0.6667, 0.2207], ["Ga", 0.8333, 0.1667, 0.2207], ["N", 0.1667, 0.6667, 0.2343], ["N", 0.3333, 1.0, 0.2343], ["N", 0.1667, 0.1667, 0.2343], ["N", 0.3333, 0.5, 0.2343], ["N", 0.5, 0.8333, 0.2343], ["N", 0.5, 0.3333, 0.2343], ["N", 0.6667, 0.6667, 0.2343], ["N", 0.8333, 1.0, 0.2343], ["N", 0.6667, 0.1667, 0.2343], ["N", 0.8333, 0.5, 0.2343], ["N", 0.0, 0.8333, 0.2343], ["N", 1.0, 0.3333, 0.2343], ["H", 0.3333, 1.0, 0.2559], ["H", 0.1667, 0.1667, 0.2559], ["H", 0.3333, 0.5, 0.2559], ["H", 0.5, 0.8333, 0.2559], ["H", 0.6667, 0.6667, 0.2559], ["H", 0.6667, 0.1667, 0.2559], ["H", 0.8333, 0.5, 0.2559], ["H", 0.0, 0.8333, 0.2559], ["H", 1.0, 0.3333, 0.2559], ["O", 0.7798, 0.9566, 0.8053], ["O", 0.9239, 0.2635, 0.7594], ["Sc", 0.6894, 0.8266, 0.8814], ["O", 0.6673, 0.513, 0.8576], ["O", 0.7695, 0.1153, 0.693], ["In", 0.1193, 0.2737, 0.7688], ["Sc", 0.0133, 0.1772, 0.9362], ["O", 0.1642, 0.8311, 0.6357], ["O", 0.6638, 0.988, 0.8609], ["In", 0.3006, 0.3416, 0.6591], ["O", 0.4696, 0.4858, 0.6336], ["O", 0.9999, 0.0021, 0.9601], ["O", 0.1692, 0.6763, 0.7947], ["In", 0.7607, 0.0741, 0.7733], ["O", 0.8463, 0.4826, 0.9043], ["O", 0.227, 0.4907, 0.7501], ["In", 0.6591, 0.9926, 0.9376], ["O", 0.1722, 0.8363, 0.9625], ["O", 0.5184, 0.8221, 0.9063], ["O", 0.6616, 0.1438, 0.9084], ["O", 0.6458, 0.5651, 0.7394], ["O", 0.3716, 0.8378, 0.8488], ["Sc", 0.3407, 0.6416, 0.8817], ["In", 0.5, 0.6612, 0.9383], ["Sc", 0.5535, 0.8778, 0.8273], ["In", 0.1279, 0.9654, 0.7703], ["O", 0.4792, 0.4894, 0.9608], ["In", 0.849, 0.3527, 0.937], ["O", 0.3681, 0.5127, 0.9072], ["O", 0.1225, 0.2719, 0.6878], ["O", 0.5444, 0.2786, 0.7924], ["O", 0.6761, 0.3225, 0.9603], ["O", 0.3233, 0.0865, 0.745], ["In", 0.4809, 0.0048, 0.8807], ["O", 0.8402, 0.3058, 0.8526], ["O", 0.0126, 0.5015, 0.9616], ["O", 0.5038, 0.7337, 0.7946], ["O", 0.6036, 0.8145, 0.6897], ["O", 0.6754, 0.8338, 0.9603], ["In", 0.7988, 0.5104, 0.6591], ["O", 0.82, 0.4596, 0.8071], ["O", 0.3442, 0.6772, 0.9615], ["O", 0.9995, 0.4342, 0.6977], ["O", 0.9673, 0.3012, 0.908], ["O", 0.0995, 0.3779, 0.8035], ["In", 0.0025, 0.4985, 0.8763], ["O", 0.405, 0.2543, 0.6802], ["In", 0.1744, 0.6744, 0.9421], ["In", 0.8462, 0.6544, 0.8326], ["In", 0.4699, 0.079, 0.772], ["O", 0.1748, 0.9656, 0.6863], ["O", 0.0114, 0.8546, 0.912], ["In", 0.2136, 0.5011, 0.7061], ["O", 0.8411, 0.1634, 0.6354], ["O", 0.2891, 0.9783, 0.8], ["Sc", 0.151, 0.3249, 0.8394], ["O", 0.6617, 0.5992, 0.6785], ["In", 0.7087, 0.7709, 0.7808], ["O", 0.8366, 0.9968, 0.9076], ["In", 0.1858, 0.9942, 0.9365], ["In", 0.0995, 0.0849, 0.7038], ["In", 0.542, 0.1751, 0.6661], ["In", 0.8014, 0.989, 0.6605], ["Sc", 0.9629, 0.9849, 0.8234], ["O", 0.164, 0.1606, 0.9121], ["O", 0.6467, 0.1261, 0.7438], ["In", 0.5442, 0.428, 0.7042], ["O", 0.4975, 0.159, 0.8497], ["Sc", 0.0173, 0.6294, 0.7175], ["O", 0.3463, 0.3492, 0.8364], ["In", 0.3319, 0.6902, 0.7705], ["Sc", 0.5951, 0.9553, 0.7152], ["Sc", 0.196, 0.8109, 0.8296], ["Sc", 0.6733, 0.2596, 0.8278], ["In", 0.281, 0.9176, 0.7186], ["O", 0.1456, 0.9766, 0.8457], ["O", 0.9022, 0.9183, 0.6892], ["O", 0.6849, 0.6876, 0.9104], ["O", 0.6509, 0.3341, 0.6356], ["Sc", 0.85, 0.816, 0.9387], ["O", 0.4774, 0.0131, 0.6353], ["O", 0.1499, 0.346, 0.6337], ["O", 0.7167, 0.8836, 0.7447], ["O", 0.5148, 0.0187, 0.9612], ["Sc", 0.5234, 0.5308, 0.8362], ["O", 0.1818, 0.6535, 0.9], ["In", 0.9957, 0.476, 0.7871], ["O", 0.1798, 0.4907, 0.8586], ["O", 0.8584, 0.6832, 0.6332], ["Sc", 0.6779, 0.5015, 0.9011], ["O", 0.066, 0.0936, 0.7459], ["O", 0.8409, 0.1651, 0.9597], ["O", 0.6871, 0.3459, 0.6945], ["O", 0.4199, 0.8732, 0.7465], ["O", 0.3442, 0.1721, 0.9596], ["O", 0.5262, 0.6971, 0.8534], ["O", 0.508, 0.3363, 0.9136], ["O", 0.8776, 0.4831, 0.7483], ["Sc", 0.3416, 0.3442, 0.9318], ["Sc", 0.8353, 0.1605, 0.8791], ["In", 0.8185, 0.2914, 0.7213], ["O", 0.9607, 0.4682, 0.6374], ["In", 0.0409, 0.998, 0.8818], ["O", 0.8498, 0.8358, 0.8543], ["O", 0.3904, 0.5105, 0.6897], ["O", 0.6661, 0.8268, 0.634], ["O", 0.8315, 0.6684, 0.9615], ["O", 0.9348, 0.8242, 0.7952], ["In", 0.7396, 0.7538, 0.7111], ["In", 0.3273, 0.153, 0.8274], ["In", 0.3252, 0.8288, 0.6585], ["O", 0.9894, 0.9941, 0.6366], ["O", 0.1714, 0.3158, 0.9592], ["O", 0.6637, 0.5926, 0.8027], ["O", 0.3571, 0.0205, 0.9109], ["O", 0.0899, 0.8002, 0.7414], ["O", 0.9299, 0.6717, 0.6876], ["O", 0.1388, 0.1391, 0.801], ["In", 0.6969, 0.4628, 0.7725], ["O", 0.9959, 0.1365, 0.8553], ["O", 0.6126, 0.0702, 0.8036], ["Sc", 0.9858, 0.3244, 0.6582], ["O", 0.4558, 0.9858, 0.6906], ["Sc", 0.527, 0.662, 0.6579], ["Sc", 0.0101, 0.8429, 0.6586], ["Sc", 0.5097, 0.1767, 0.9363], ["O", 0.0223, 0.6595, 0.8473], ["O", 0.2235, 0.704, 0.6982], ["O", 0.3603, 0.6816, 0.638]]}, "definitions": "The barrier for holes is the channel's valence edge less the insulator's, and that for electrons is the insulator's conduction edge less the channel's. By our own rule, the glass's valence edge passes over one filled level for every 20 anions, which in oxides usually puts it 0.2 to 0.7 eV under the highest, and with nitrogen can put it further. Its conduction edge passes over up to as many empty levels that are spread over fewer than ten atoms.", "run_times": ["r²SCAN and HSE06 on the channel's crystal (4 atoms): 11 s on 16 vCPUs (Intel Xeon).", "melt, quench and vibrations of the glass with PET-MAD, 6 runs (115 atoms): 2,616 to 2,950 s each on 4 vCPUs (AMD EPYC).", "r²SCAN relaxation of the glass in the DFT code, 6 runs (115 atoms): 189 to 421 s each on 16 vCPUs (AMD EPYC, Intel Xeon).", "levels of the glass in the DFT code, once with HSE06 and twice with dielectric-dependent PBE0, 6 runs (115 atoms): 357 to 938 s each on 16 vCPUs (AMD EPYC, Intel Xeon).", "melt and quench of the insulator on the channel with PET-MAD, 10 runs (297 atoms): 809 to 1,800 s each on 16 vCPUs (AMD EPYC, Intel Xeon).", "r²SCAN relaxation of the stack in the DFT code, 10 runs (387 atoms): 400 to 753 s each on 16 vCPUs (AMD EPYC, Intel Xeon)."]}